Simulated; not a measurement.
{"property": "core-level binding energies and their shifts (XPS)", "surface": "Si(100)-(2×1), with one H on each dimer atom", "species": "What this step leaves on the surface.", "step": "Ligand exchange on a hydrogen-ended face, on Si(100)-(2×1), with one H on each dimer atom: BCl₃ binds at Si–H and loses Cl as HCl", "equation": "Si–H* + BCl₃ → Si–BCl₂* + HCl", "notation": "A star marks what is bound to the surface.", "molecules": ["BCl₃, boron trichloride", "HCl, hydrogen chloride"], "structure_from": "r²SCAN+rVV10 in our DFT code relaxed it, after a search with a learned potential. In that functional the step's energy is +0.59 eV, where a negative one is downhill. That doesn't show that the step occurs, and the product may have lower forms.", "series": ["Core levels after a step on several surfaces: BCl₃ binds at X–H and loses Cl as HCl, changing the surface", "Core levels after a step on Si(100)-(2×1), with one H on each dimer atom: MCl₃ binds at Si–H and loses Cl as HCl, changing the central atom M", "Core levels after a step on Si(100)-(2×1), with one H on each dimer atom: BL₃ binds at Si–H and loses L as HL, changing the ligand L"], "slab": "The slab was cut from the bulk crystal, with 7 atomic layers and an H-capped back. The lowest 2 layers and their H are held. Here its cell has 56 Si, 23 H, B and 2 Cl in all, on 1.18 nm², which makes 0.85 of the added species per nm². This is the flat monohydride, whereas a wafer that was last cleaned in HF is rougher and richer in H.", "definition": "A binding energy is the energy that takes one electron out of that atom's core shell, with the other electrons relaxed and the nuclei held, as in the main line of an X-ray photoelectron spectrum (XPS). It counts from the clean face's vacuum level, with the substrate's own lines held where they are on the clean face, as spectra are aligned in practice. A measured spectrum counts from the sample's Fermi level, and so lies several eV lower, so it's the distances between the lines here, the substrate's included, that compare with one. A shift is this line less the other, so that a positive one is a higher binding energy. Its initial-state part is the change in the depth of the shell's Kohn–Sham level without a hole, and its final-state part is the rest, which is negative where the hole is better screened. Satellites, multiplets and vibrations are left out.", "method": "Plane-wave PAW DFT in VASP 6.6.1, in r²SCAN, HSE06 and PBEsol, all on that one structure, with a cutoff of 450 eV, real-space projectors, Gaussian smearing of 0.05 eV, a shifted 2×2 mesh, and the Coulomb kernel cut off across the vacuum. The PAW files are Si_GW, H, B and Cl_GW. Each energy is the difference of two self-consistent total energies, with and without the hole (ΔSCF). The hole is spherical and has no spin, and the rest of the core is frozen. The runs have no spin. The electron leaves the slab. Our own classical correction turns the thin slab, with a hole in every cell, into a thick solid with one hole. It treats the hole as a charge in a layered dielectric (after Komsa and Pasquarello, Phys. Rev. Lett. 110, 095505, 2013), whose permittivity is the slab's own answer to a field in r²SCAN. With a hole the bands' fillings are held, with few or no empty bands, so VASP's warnings of too few bands and of their order are expected. The energy is minimised until a step gains under 3 meV, or for at most 16 steps (twice, if those still gain over 30), in PBEsol from the ground state's orbitals, and then in each other functional from the last one's. That aims at the state which grows out of the ground state, though where the hole pulls an empty level down, electrons can drift into it. HSE06 took one point of that mesh, plus r²SCAN's change from there to the whole mesh. Charges are Bader's, from critic2, and count the hole's own. They're only a rough guide to a shift, since a hole makes its atom's basin swell, and the border between two atoms of one element moves easily. So a species' gain of Bader electrons overstates what the hole draws from the slab, most of all where its atom is bonded to the surface. A bond here is a distance within about 0.4 Å of the sum of two covalent radii.", "scale": "The calculation gives only differences, so each functional is made to match one measured line of each element, which no shift depends on: B 1s at 199.98 eV in BCl3 gas (as given by Beach, 1985); Cl 2p3/2 at 207.39 eV in HCl gas (as given by Beach, 1985); Si 2p3/2 at 107.1 eV in SiH4 gas (our estimate from the 107.3 eV that Ozaki et al., 2016 give for Si 2p, which we take for the doublet's centre).", "known_errors": "Our lab check was on bare and ended faces of Si, Ge, diamond and SiC, small organic molecules on Si and Ge, and bare III–V faces. r²SCAN missed 31 measured shifts between two lines of one element in one sample by 0.12 eV on average, or 25% of their mean size (HSE06 by 0.12 eV and PBEsol by 0.14 eV), and by 0.6 at most, and had the right sign in 24 of the 25 of 0.2 eV or more. It missed 6 distances between lines of unlike elements by 0.17 eV on average, or 0.06% (HSE06 by 0.16 eV and PBEsol by 0.24 eV), and by 0.3 at most. In a change of those from one species or surface to another it missed by 0.23 eV, or 25% of the changes' mean size. That met our own marks. It had no case like this one, with such a species on this sort of substrate, so these values' errors may be larger. On the molecules by which we chose the PAW files, r²SCAN's shifts differed on average from those of all-electron PySCF, whose whole core relaxes, by 0.10 eV for B (3%; 5 molecules; 0.12 eV in the final-state part alone), 0.09 eV for Cl (3%; 7 molecules; 0.03 eV in the final-state part alone) and 0.18 eV for Si (7%; 6 molecules; 0.11 eV in the final-state part alone). In tests on a few insulators and semiconductors, a line moved by 0.03 eV on average and 0.16 at most with the holes twice as far apart, at the same coverage (21 holes, in PBEsol); by 0.03 eV on average and 0.10 at most with a thicker slab (9 holes, in PBEsol); by 0.01 eV on average and 0.08 at most with a finer k-mesh (15 holes, in PBEsol); by 0.03 eV on average and 0.13 at most with a cutoff of 600 eV and exact projectors (9 holes, in r²SCAN). No shift of a surface species from a free molecule was checked against measurements, and such a one also has the error of the face's vacuum level. The lines are for this coverage, and include the field of the species in the other cells. In three PBEsol tests outside metals, a quarter of the coverage moved a line by 0.14 to 0.37 eV, or 14 to 27% of the species' change to the vacuum level. A line also depends on its structure: bonds 0.02 Å shorter moved one molecule's Hf 4f by 0.22 eV.", "substrate": {"about": "Its own lines are of a hole on one atom near the clean slab's middle, which is only 4 Å under its outermost atoms, moved by their initial-state shifts to the mean of that element's atoms there.", "binding_energy_eV": {"Si 2p3/2": {"r²SCAN": 103.85, "HSE06": 103.91, "PBEsol": 103.99}}, "standard_deviation_of_those_atoms'_levels_in_r²SCAN_eV": {"Si": 0.17}, "electronic_permittivity_in_the_slab's_middle_in_r²SCAN": 11.2, "change_of_the_vacuum_level_from_the_clean_face's_in_r²SCAN_eV": 0.13}, "lines": [{"line": "B 1s", "atom": "B1", "which_is": "B in BCl2, bonded to 2 Cl, and to Si of the surface", "atoms_like_it_with_itself": 1, "bond_lengths_ang": {"Cl": [1.75, 1.75], "surface Si": [2.0]}, "height_over_the_clean_face's_outermost_heavy_atom_ang": 1.9, "doubt": "Its energy was slow to settle, probably as electrons drifted into a level that the hole pulls down. So every functional's value may include some or all of that transfer, and a measured line may be split, or lie higher. ", "binding_energy_eV": {"r²SCAN": 195.83, "HSE06": 195.97, "PBEsol": 195.96}, "shifts": [{"from": "free BCl3's B bonded to 3 Cl", "eV": {"r²SCAN": -4.15, "HSE06": -4.01, "PBEsol": -4.02}, "initial-state_part_in_r²SCAN_eV": -1.37, "final-state_part_in_r²SCAN_eV": -2.78}], "in_r²SCAN": {"bader_charge_without_and_with_the_hole_e": [0.81, -0.17], "species'_gain_of_bader_electrons_with_the_hole": 0.74, "correction_for_the_hole's_images_already_included_eV": 2.52}}, {"line": "Cl 2p3/2", "atom": "Cl2", "which_is": "Cl in BCl2, bonded to B", "atoms_like_it_with_itself": 2, "bond_lengths_ang": {"B": [1.75]}, "height_over_the_clean_face's_outermost_heavy_atom_ang": 3.0, "binding_energy_eV": {"r²SCAN": 204.71, "HSE06": 204.74, "PBEsol": 204.65}, "shifts": [{"from": "free BCl3's Cl bonded to B", "eV": {"r²SCAN": -2.16, "HSE06": -2.15, "PBEsol": -2.22}, "initial-state_part_in_r²SCAN_eV": -0.21, "final-state_part_in_r²SCAN_eV": -1.95}], "in_r²SCAN": {"bader_charge_without_and_with_the_hole_e": [-0.7, 0.01], "species'_gain_of_bader_electrons_with_the_hole": 0.38, "correction_for_the_hole's_images_already_included_eV": 2.85}}, {"line": "Si 2p3/2", "atom": "Si3", "which_is": "surface Si bonded to 3 Si, and to B of the species", "atoms_like_it_with_itself": 1, "bond_lengths_ang": {"Si": [2.35, 2.37, 2.41], "species B": [2.0]}, "height_over_the_clean_face's_outermost_heavy_atom_ang": 0.0, "binding_energy_eV": {"r²SCAN": 103.91, "HSE06": 103.98, "PBEsol": 104.03}, "shifts": [{"from": "the substrate's own line", "eV": {"r²SCAN": 0.06, "HSE06": 0.07, "PBEsol": 0.04}, "initial-state_part_in_r²SCAN_eV": -0.13, "final-state_part_in_r²SCAN_eV": 0.19}], "in_r²SCAN": {"bader_charge_without_and_with_the_hole_e": [0.5, -1.14], "correction_for_the_hole's_images_already_included_eV": 2.41}}], "agreement_of_the_functionals": {"shifts_whose_sign_they_agree_on": 2, "shifts_whose_sign_they_disagree_on": 0, "other_shifts_within_0.1_eV_of_zero_in_one_or_more": 1, "their_mean_span": "0.08 eV, or 4% of the shifts' mean size"}, "clean_face's_top_atoms'_binding_energies_in_r²SCAN_eV": ["Si bonded to H and 3 Si, 0.0 Å deep: 104.12", "Si bonded to 4 Si, 1.2 Å deep: 103.87"], "structure": {"about": "In Å, with z along the outward normal. The atoms with lines are numbered, and the rest of the species and the slab's nearest atoms follow.", "cell_ang": [[10.872, 0.0, 0.0], [0.0, 10.872, 0.0], [0.0, 0.0, 22.0]], "atoms": ["B1 0.00 0.00 0.00", "Cl2 -0.31 -1.25 1.18", "Si3 0.56 -0.48 -1.86", "Cl -0.22 1.67 0.47", "Si 1.47 1.31 -3.09", "Si -1.25 -1.42 -3.07", "Si 2.25 -2.20 -1.86", "H -2.86 2.89 -0.45", "H -2.59 -2.83 -0.46", "H 2.62 -2.56 -0.46", "H 2.89 2.62 -0.46", "Si 2.76 0.03 -4.57", "Si 0.04 -2.70 -4.57"]}, "run_times": ["the ground state of a slab in VASP, in PBEsol and then r²SCAN, with its answer to a field (82 atoms): 433 s on 16 vCPUs (AMD EPYC).", "the ground state of a slab in VASP, in PBEsol and then r²SCAN and then HSE06 (82 atoms): 830 s on 16 vCPUs (Intel Xeon).", "a core hole of a slab in VASP, in PBEsol and then r²SCAN, 3 runs (82 atoms): 218 to 237 s each on 16 vCPUs (AMD EPYC).", "a core hole of a slab in VASP, in PBEsol and then r²SCAN and then HSE06, 3 runs (82 atoms): 293 to 351 s each on 16 vCPUs (AMD EPYC, Intel Xeon)."]}